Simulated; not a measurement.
{"material": "amorphous Ga₁O₁.₂₉N₀.₁₄ on monolayer MoTe₂", "family": "amorphous insulators on monolayer channels", "design": {"channel": "MoTe2", "host": "Ga", "guest": null, "share": 0.5, "nitrogen": 0.1}, "what": "one periodic stack of amorphous Ga₁O₁.₂₉N₀.₁₄ and monolayer MoTe₂, with two interfaces", "formula": "Ga70Mo12H8N10O94Te24", "method": "A stack is periodic, with one perfect trigonal prismatic sheet of 12 formula units between the two faces of a film of the insulator. The film was melted and quenched alone by the learned potential PET-MAD, with every mass set to 25 u, and four hydrogens on each face, which extra anions balance (two H₂O in an oxide). Restraints kept it within 21 Å, the anions apart, and each hydrogen on an anion near its face. That potential, with D3's dispersion, laid the sheet on the film and set the stack's height. Then r²SCAN+rVV10 relaxed its atoms for up to about eight steps at Γ, and r²SCAN at one other k-point lined up the sheet and the film's middle by the potentials at their atoms. The insulator's edges are medians over 6 cells of the glass alone, which PET-MAD quenched and r²SCAN relaxed. They are from PBE0 with 1/ε∞ of exact exchange, in one snapshot of PET-MAD's zero-point and 300 K vibrations. The sheet is cut from the 2H crystal, as r²SCAN+rVV10 relaxes that. Its edges are the free sheet's in HSE06, each moved as spin–orbit coupling moves r²SCAN's. The code is our DFT code, but for the crystal, the spin–orbit shifts and the glass's ε∞, which are VASP's.", "check_against_measurements": {"summary": "This method failed its check, against 20 barriers for holes by photoemission on MoS₂ and WS₂ of one or more layers. A change of insulator was 1.31 eV off (root mean square), where 0.5 was allowed and predicting no change gives 1.28. The values were 1.0 eV off, and the worst, one each of TiO₂ and ZnO, 2.5 eV. Three changes of channel on silica were 0.95 eV off, against 0.57. Six conduction edges by internal photoemission were from 0.4 eV too low to 1.4 eV too high. These figures are from before hydrogen was tethered to the anions in the melt. The channel's gap, which the barrier for electrons subtracts, is unchecked, as are the density, the permittivity and the bonds.", "properties": {}}, "caveats": ["The barriers rest on the dipoles of the film's faces, which the potential and the assumed amount of hydrogen set, and the standard errors leave that out. The potential feels no long-range field, and nothing keeps a film unpolarised. So a stack's barriers are for the film's middle, between faces whose own can differ by 2 eV. An insulator that is grown on a sheet may meet it quite differently, and its screening of the sheet's gap isn't included.", "A stack has a gap if r²SCAN gives it over 0.3 eV at its one k-point. The others are averaged in, and the mean is unsound if they are the majority.", "By our own rule, a cell is partly crystallised if its cations' strongest Bragg peak is over half a perfect crystal's. Glassy ones have 0.15 to 0.4 of it, and some lie between.", "The hybrid's gaps of these glasses can miss those of real films by about 2 eV either way. Silica's is 9.9 eV against a measured 8.9 (Afanas'ev and Stesmans, 2000).", "The quick quench leaves defects in some films, such as molecules of water, or silicon with under four anions."], "this_stack": {"electron_barrier_ev": -0.418, "hole_barrier_ev": 3.339, "r2scan_gap_at_one_k_point_ev": 0.961}, "mean_of_all_stacks": {"electron_barrier_ev": -0.488, "hole_barrier_ev": 3.404, "percent_with_a_gap": 93.75}, "partly_crystallised": false, "strongest_bragg_peak_of_the_cations": 0.152, "closest_pair_across_without_hydrogen": {"atoms": "Te–O", "angstrom": 2.83}, "hydrogens_on_no_anion": 0, "oxygens_with_two_or_more_hydrogens": 0, "quench_ps": 15.3, "structure_from_learned_potential": {"lattice_angstrom": [[12.271, 0.0, 0.0], [-6.135, 10.627, 0.0], [0.0, 0.0, 27.245]], "sites_fractional": [["Mo", 0.1643, 0.6869, 0.071], ["Te", 0.8328, 0.3551, 0.0031], ["Te", 0.8291, 0.3519, 0.1351], ["Mo", 0.3298, 0.0197, 0.0692], ["Te", 0.999, 0.6877, 0.0052], ["Te", 0.997, 0.6869, 0.1363], ["Mo", 0.1632, 0.1858, 0.0692], ["Te", 0.8315, 0.853, 0.0025], ["Te", 0.8293, 0.8527, 0.1323], ["Mo", 0.3307, 0.5205, 0.0694], ["Te", 0.9984, 0.1879, 0.0027], ["Te", 0.9951, 0.1836, 0.1353], ["Mo", 0.4968, 0.8528, 0.0682], ["Te", 0.1634, 0.5211, 0.0043], ["Te", 0.1641, 0.5188, 0.136], ["Mo", 0.497, 0.3535, 0.0693], ["Te", 0.1639, 0.0198, 0.0029], ["Te", 0.1643, 0.0197, 0.1358], ["Mo", 0.662, 0.6854, 0.0681], ["Te", 0.3303, 0.3534, 0.0032], ["Te", 0.3298, 0.3528, 0.1351], ["Mo", 0.8303, 0.0211, 0.0679], ["Te", 0.4953, 0.6847, 0.0022], ["Te", 0.4977, 0.6881, 0.135], ["Mo", 0.6632, 0.1875, 0.0679], ["Te", 0.3283, 0.8512, 0.0035], ["Te", 0.333, 0.8547, 0.1356], ["Mo", 0.8307, 0.5202, 0.0698], ["Te", 0.4963, 0.1875, 0.0029], ["Te", 0.4971, 0.1861, 0.1347], ["Mo", 0.9993, 0.8543, 0.0694], ["Te", 0.6645, 0.519, 0.003], ["Te", 0.6631, 0.5207, 0.135], ["Mo", 0.9973, 0.3525, 0.0699], ["Te", 0.6633, 0.0198, 0.0019], ["Te", 0.6626, 0.0215, 0.1329], ["O", 0.3406, 0.5877, 0.8132], ["Ga", 0.0016, 0.3996, 0.7935], ["Ga", 0.6275, 0.1034, 0.4356], ["Ga", 0.1975, 0.1232, 0.5753], ["O", 0.9036, 0.3252, 0.737], ["Ga", 0.4295, 0.6487, 0.5365], ["O", 0.9583, 0.0088, 0.2903], ["O", 0.7412, 0.3344, 0.2962], ["O", 0.4244, 0.6775, 0.6051], ["O", 0.2395, 0.5825, 0.5287], ["O", 0.2804, 0.1761, 0.4211], ["O", 0.79, 0.6902, 0.7116], ["Ga", 0.6652, 0.6157, 0.5979], ["Ga", 0.1532, 0.6337, 0.6706], ["O", 0.2582, 0.7199, 0.7245], ["Ga", 0.1995, 0.695, 0.5534], ["O", 0.7449, 0.098, 0.6784], ["Ga", 0.0734, 0.8577, 0.5215], ["O", 0.1083, 0.2889, 0.4894], ["Ga", 0.3925, 0.5496, 0.6502], ["Ga", 0.6325, 0.7193, 0.3289], ["O", 0.1987, 0.518, 0.6516], ["O", 0.3305, 0.8553, 0.5393], ["O", 0.5063, 0.3686, 0.4722], ["O", 0.5892, 0.8053, 0.5446], ["Ga", 0.3281, 0.0165, 0.7323], ["Ga", 0.2854, 0.1922, 0.7904], ["O", 0.6938, 0.217, 0.5528], ["O", 0.7539, 0.8442, 0.4552], ["Ga", 0.8915, 0.7439, 0.3678], ["O", 0.0239, 0.7722, 0.3263], ["Ga", 0.7686, 0.6833, 0.78], ["O", 0.8453, 0.1125, 0.7864], ["O", 0.0571, 0.6931, 0.5313], ["Ga", 0.8717, 0.9934, 0.3478], ["Ga", 0.7583, 0.4231, 0.8013], ["Ga", 0.581, 0.0553, 0.6933], ["O", 0.4065, 0.0745, 0.5613], ["O", 0.3484, 0.4382, 0.418], ["Ga", 0.3619, 0.9953, 0.4996], ["Ga", 0.1102, 0.436, 0.5048], ["Ga", 0.7311, 0.1673, 0.8044], ["Ga", 0.8999, 0.0091, 0.4532], ["O", 0.4807, 0.11, 0.2942], ["O", 0.2211, 0.0195, 0.2802], ["N", 0.5881, 0.0634, 0.8426], ["O", 0.849, 0.3405, 0.6327], ["O", 0.1079, 0.0922, 0.7969], ["Ga", 0.8225, 0.834, 0.6754], ["Ga", 0.7735, 0.7067, 0.4723], ["Ga", 0.7421, 0.1768, 0.6165], ["O", 0.097, 0.6341, 0.3988], ["O", 0.6827, 0.7739, 0.2656], ["Ga", 0.4992, 0.151, 0.8439], ["N", 0.3404, 0.3395, 0.8241], ["Ga", 0.5862, 0.8058, 0.4331], ["Ga", 0.2063, 0.225, 0.4688], ["O", 0.5652, 0.3566, 0.5647], ["N", 0.0538, 0.1327, 0.588], ["O", 0.8908, 0.996, 0.6929], ["Ga", 0.5115, 0.4324, 0.8185], ["O", 0.9035, 0.6947, 0.4313], ["O", 0.772, 0.9803, 0.2154], ["N", 0.5531, 0.3154, 0.3731], ["Ga", 0.4873, 0.9211, 0.8048], ["O", 0.6391, 0.5876, 0.4283], ["O", 0.8793, 0.0857, 0.4003], ["Ga", 0.3966, 0.556, 0.3708], ["O", 0.1494, 0.9139, 0.7421], ["O", 0.0632, 0.0484, 0.4676], ["O", 0.3421, 0.2348, 0.6132], ["O", 0.291, 0.8202, 0.3208], ["O", 0.6323, 0.1071, 0.3694], ["O", 0.9676, 0.3311, 0.5469], ["Ga", 0.4295, 0.7876, 0.711], ["Ga", 0.2325, 0.6419, 0.787], ["O", 0.442, 0.9603, 0.7392], ["Ga", 0.609, 0.2257, 0.3394], ["O", 0.5148, 0.893, 0.6609], ["O", 0.5004, 0.5021, 0.6184], ["O", 0.6648, 0.5993, 0.5255], ["N", 0.389, 0.2011, 0.7297], ["O", 0.5263, 0.8163, 0.7713], ["O", 0.8463, 0.5948, 0.8076], ["Ga", 0.3216, 0.9866, 0.317], ["O", 0.0336, 0.2364, 0.6933], ["Ga", 0.0629, 0.9388, 0.303], ["O", 0.4476, 0.6435, 0.7083], ["O", 0.9601, 0.8386, 0.239], ["Ga", 0.489, 0.6463, 0.776], ["O", 0.042, 0.3552, 0.3724], ["O", 0.3674, 0.035, 0.8945], ["O", 0.1592, 0.9528, 0.5776], ["Ga", 0.9895, 0.191, 0.5417], ["Ga", 0.6866, 0.969, 0.5241], ["Ga", 0.4767, 0.5112, 0.4635], ["Ga", 0.5876, 0.8384, 0.6121], ["N", 0.5989, 0.5955, 0.7981], ["O", 0.0892, 0.8329, 0.8415], ["O", 0.0234, 0.9516, 0.3739], ["O", 0.9019, 0.7756, 0.523], ["O", 0.1488, 0.4764, 0.754], ["O", 0.3194, 0.8128, 0.8249], ["O", 0.8542, 0.0652, 0.5084], ["O", 0.401, 0.4827, 0.5274], ["O", 0.6932, 0.0161, 0.589], ["N", 0.5799, 0.3217, 0.8162], ["O", 0.1552, 0.0992, 0.6786], ["Ga", 0.9139, 0.3183, 0.4124], ["Ga", 0.156, 0.0043, 0.4182], ["Ga", 0.8848, 0.6178, 0.5513], ["O", 0.2918, 0.225, 0.5242], ["O", 0.6019, 0.9547, 0.4639], ["O", 0.936, 0.0564, 0.8812], ["N", 0.5163, 0.7477, 0.3684], ["O", 0.971, 0.8272, 0.6538], ["Ga", 0.4022, 0.7607, 0.3216], ["O", 0.7833, 0.2307, 0.4572], ["Ga", 0.4179, 0.3688, 0.5672], ["O", 0.4814, 0.1103, 0.4564], ["Ga", 0.154, 0.7753, 0.3628], ["O", 0.1993, 0.7446, 0.618], ["O", 0.2501, 0.9478, 0.3811], ["Ga", 0.5668, 0.276, 0.7422], ["N", 0.8203, 0.4839, 0.502], ["O", 0.2893, 0.9717, 0.6635], ["Ga", 0.4529, 0.2403, 0.4267], ["Ga", 0.8861, 0.6501, 0.6669], ["O", 0.9436, 0.5865, 0.9037], ["O", 0.5803, 0.1622, 0.644], ["Ga", 0.8459, 0.8965, 0.2433], ["Ga", 0.8749, 0.157, 0.7201], ["Ga", 0.1255, 0.9372, 0.6743], ["O", 0.6398, 0.1749, 0.7472], ["O", 0.7896, 0.8117, 0.3569], ["N", 0.7982, 0.5851, 0.6101], ["O", 0.4756, 0.8308, 0.2632], ["O", 0.7271, 0.9935, 0.3172], ["O", 0.9827, 0.5795, 0.6884], ["Ga", 0.9892, 0.1372, 0.8238], ["Ga", 0.9358, 0.5559, 0.4406], ["O", 0.2381, 0.4525, 0.9044], ["O", 0.2812, 0.5846, 0.3352], ["Ga", 0.2504, 0.4204, 0.84], ["Ga", 0.2606, 0.9147, 0.8471], ["Ga", 0.5518, 0.2085, 0.5826], ["Ga", 0.0198, 0.1091, 0.6528], ["O", 0.5281, 0.5452, 0.3344], ["Ga", 0.831, 0.3341, 0.5154], ["O", 0.8782, 0.8452, 0.7971], ["O", 0.3028, 0.3887, 0.6856], ["Ga", 0.8523, 0.4015, 0.6919], ["O", 0.7279, 0.4182, 0.7302], ["Ga", 0.6207, 0.4878, 0.3712], ["Ga", 0.9945, 0.6544, 0.8439], ["Ga", 0.6411, 0.9073, 0.2589], ["O", 0.85, 0.4282, 0.3923], ["Ga", 0.651, 0.4408, 0.5082], ["O", 0.8355, 0.3374, 0.8257], ["Ga", 0.2977, 0.9271, 0.5991], ["Ga", 0.1584, 0.3985, 0.699], ["O", 0.0005, 0.4482, 0.4634], ["Ga", 0.8639, 0.4892, 0.3285], ["O", 0.3344, 0.0642, 0.8082], ["Ga", 0.3155, 0.2462, 0.6777], ["O", 0.0718, 0.3117, 0.8268], ["O", 0.472, 0.6681, 0.4685], ["O", 0.0738, 0.5742, 0.8163], ["O", 0.7796, 0.5781, 0.339], ["O", 0.6942, 0.7707, 0.6298], ["Ga", 0.1085, 0.5149, 0.35], ["O", 0.0131, 0.5315, 0.3021], ["Ga", 0.0437, 0.9176, 0.7907], ["O", 0.1992, 0.9357, 0.4754], ["H", 0.6909, 0.0335, 0.3385], ["H", 0.7871, 0.2986, 0.2809], ["H", 0.9264, 0.7492, 0.2423], ["H", 0.4587, 0.1552, 0.2707], ["H", 0.1597, 0.3828, 0.9155], ["H", 0.9645, 0.5212, 0.9077], ["H", 0.4007, 0.0051, 0.9201], ["H", 0.8835, 0.9677, 0.8745]]}, "structure_after_r2scan": {"lattice_angstrom": [[12.271, 0.0, 0.0], [-6.135, 10.627, 0.0], [0.0, 0.0, 27.245]], "sites_fractional": [["Mo", 0.2043, 0.7408, 0.0678], ["Te", 0.887, 0.4226, 0.0076], ["Te", 0.8856, 0.4225, 0.1272], ["Mo", 0.3856, 0.1067, 0.067], ["Te", 0.0555, 0.759, 0.9987], ["Te", 0.0541, 0.7559, 0.1364], ["Mo", 0.2039, 0.2407, 0.0674], ["Te", 0.8867, 0.9229, 0.0075], ["Te", 0.8881, 0.9228, 0.1265], ["Mo", 0.385, 0.6039, 0.0665], ["Te", 0.0515, 0.2554, 0.9993], ["Te", 0.0525, 0.256, 0.1366], ["Mo", 0.5704, 0.9237, 0.0672], ["Te", 0.2184, 0.5904, 0.9983], ["Te", 0.2207, 0.5898, 0.1365], ["Mo", 0.5688, 0.4235, 0.0668], ["Te", 0.2181, 0.0899, 0.9983], ["Te", 0.2201, 0.0906, 0.1368], ["Mo", 0.7042, 0.7402, 0.0673], ["Te", 0.386, 0.4222, 0.0065], ["Te", 0.3864, 0.4231, 0.1271], ["Mo", 0.8851, 0.1051, 0.0678], ["Te", 0.5531, 0.7556, 0.9982], ["Te", 0.551, 0.7549, 0.1353], ["Mo", 0.7031, 0.2406, 0.0662], ["Te", 0.3869, 0.9233, 0.0087], ["Te", 0.3874, 0.9246, 0.1277], ["Mo", 0.8875, 0.606, 0.0669], ["Te", 0.552, 0.2568, 0.9976], ["Te", 0.5533, 0.2566, 0.1355], ["Mo", 0.0705, 0.9238, 0.0678], ["Te", 0.7208, 0.5905, 0.9981], ["Te", 0.7204, 0.5892, 0.1359], ["Mo", 0.069, 0.4233, 0.0676], ["Te", 0.7205, 0.0894, 0.9978], ["Te", 0.7186, 0.0917, 0.136], ["O", 0.3272, 0.5719, 0.811], ["Ga", 0.9898, 0.3855, 0.7937], ["Ga", 0.6187, 0.0911, 0.4364], ["Ga", 0.1904, 0.1117, 0.5719], ["O", 0.8906, 0.3077, 0.7376], ["Ga", 0.4126, 0.6359, 0.5379], ["O", 0.9414, 0.9885, 0.2852], ["O", 0.73, 0.3149, 0.298], ["O", 0.4137, 0.6634, 0.6065], ["O", 0.2272, 0.5704, 0.5296], ["O", 0.2723, 0.1721, 0.4255], ["O", 0.7772, 0.6733, 0.7106], ["Ga", 0.654, 0.6027, 0.5974], ["Ga", 0.141, 0.6197, 0.6686], ["O", 0.2454, 0.7055, 0.7229], ["Ga", 0.182, 0.6844, 0.5493], ["O", 0.7334, 0.0849, 0.679], ["Ga", 0.0527, 0.8637, 0.5119], ["O", 0.1038, 0.2774, 0.4882], ["Ga", 0.3804, 0.5348, 0.651], ["Ga", 0.6245, 0.7083, 0.3326], ["O", 0.188, 0.5041, 0.6508], ["O", 0.3209, 0.8413, 0.5393], ["O", 0.5025, 0.3572, 0.4722], ["O", 0.5741, 0.7928, 0.5452], ["Ga", 0.3169, 0.0013, 0.7318], ["Ga", 0.2738, 0.1755, 0.7907], ["O", 0.6802, 0.2011, 0.5532], ["O", 0.7361, 0.8258, 0.4579], ["Ga", 0.8695, 0.7111, 0.3667], ["O", 0.0143, 0.7648, 0.3315], ["Ga", 0.7578, 0.6671, 0.7793], ["O", 0.8344, 0.096, 0.7864], ["O", 0.0441, 0.6807, 0.5231], ["Ga", 0.8761, 0.9834, 0.3475], ["Ga", 0.7473, 0.4088, 0.8023], ["Ga", 0.5694, 0.0405, 0.6935], ["O", 0.3898, 0.0609, 0.5607], ["O", 0.3442, 0.4268, 0.4272], ["Ga", 0.3494, 0.9795, 0.4992], ["Ga", 0.0993, 0.4205, 0.5073], ["Ga", 0.7212, 0.1532, 0.804], ["Ga", 0.8845, 0.9858, 0.4533], ["O", 0.4669, 0.0923, 0.2932], ["O", 0.2044, 0.9914, 0.2746], ["N", 0.5773, 0.0496, 0.8414], ["O", 0.836, 0.3264, 0.6329], ["O", 0.0969, 0.0768, 0.7973], ["Ga", 0.8122, 0.8194, 0.6751], ["Ga", 0.764, 0.6923, 0.4717], ["Ga", 0.7305, 0.1621, 0.617], ["O", 0.0908, 0.6277, 0.4034], ["O", 0.6689, 0.7545, 0.2688], ["Ga", 0.4888, 0.137, 0.8452], ["N", 0.3289, 0.3249, 0.8229], ["Ga", 0.5749, 0.7956, 0.4356], ["Ga", 0.2472, 0.279, 0.4665], ["O", 0.5543, 0.3419, 0.5669], ["N", 0.0479, 0.1211, 0.5869], ["O", 0.8792, 0.9824, 0.6917], ["Ga", 0.4999, 0.4175, 0.818], ["O", 0.8921, 0.6801, 0.4316], ["O", 0.7438, 0.9484, 0.212], ["N", 0.5385, 0.2962, 0.3732], ["Ga", 0.4755, 0.9056, 0.8053], ["O", 0.6324, 0.5762, 0.4272], ["O", 0.8683, 0.0668, 0.4014], ["Ga", 0.389, 0.5458, 0.3776], ["O", 0.1388, 0.8997, 0.7422], ["O", 0.0308, 0.987, 0.471], ["O", 0.329, 0.2188, 0.6137], ["O", 0.2778, 0.8039, 0.3259], ["O", 0.6215, 0.093, 0.3706], ["O", 0.9566, 0.312, 0.5477], ["Ga", 0.4174, 0.7735, 0.7112], ["Ga", 0.219, 0.6275, 0.786], ["O", 0.4294, 0.9442, 0.7386], ["Ga", 0.5925, 0.2051, 0.3388], ["O", 0.5058, 0.8787, 0.6614], ["O", 0.4907, 0.4886, 0.6198], ["O", 0.6429, 0.5798, 0.5236], ["N", 0.3776, 0.1854, 0.7295], ["O", 0.515, 0.8022, 0.7711], ["O", 0.8356, 0.5804, 0.8081], ["Ga", 0.3059, 0.9672, 0.3138], ["O", 0.0199, 0.2233, 0.6905], ["Ga", 0.0495, 0.9242, 0.3003], ["O", 0.4365, 0.6297, 0.7083], ["O", 0.937, 0.8099, 0.2399], ["Ga", 0.4776, 0.6321, 0.7758], ["O", 0.035, 0.3457, 0.3764], ["O", 0.3588, 0.0234, 0.8941], ["O", 0.1438, 0.9398, 0.5716], ["Ga", 0.9827, 0.1746, 0.5396], ["Ga", 0.6781, 0.9562, 0.525], ["Ga", 0.4886, 0.5122, 0.4705], ["Ga", 0.5772, 0.8251, 0.6127], ["N", 0.5877, 0.5803, 0.7968], ["O", 0.0794, 0.8199, 0.8412], ["O", 0.0321, 0.976, 0.3674], ["O", 0.8831, 0.756, 0.5236], ["O", 0.1335, 0.4637, 0.7523], ["O", 0.3068, 0.7986, 0.8239], ["O", 0.8451, 0.0499, 0.5078], ["O", 0.3869, 0.4692, 0.5296], ["O", 0.6881, 0.0032, 0.5898], ["N", 0.5688, 0.3069, 0.8166], ["O", 0.1416, 0.0855, 0.6801], ["Ga", 0.9046, 0.3076, 0.4152], ["Ga", 0.1477, 0.0046, 0.4171], ["Ga", 0.8818, 0.6097, 0.5511], ["O", 0.2876, 0.2246, 0.524], ["O", 0.5904, 0.943, 0.4658], ["O", 0.933, 0.0527, 0.8833], ["N", 0.5072, 0.7348, 0.3721], ["O", 0.96, 0.813, 0.6536], ["Ga", 0.3903, 0.7465, 0.3262], ["O", 0.7737, 0.2169, 0.4591], ["Ga", 0.4083, 0.3564, 0.5697], ["O", 0.473, 0.0971, 0.4578], ["Ga", 0.1459, 0.7716, 0.3687], ["O", 0.1755, 0.7266, 0.6152], ["O", 0.2424, 0.9482, 0.3791], ["Ga", 0.5551, 0.2611, 0.7432], ["N", 0.8111, 0.4692, 0.5042], ["O", 0.2733, 0.9554, 0.6621], ["Ga", 0.4437, 0.2231, 0.4282], ["Ga", 0.8741, 0.6347, 0.666], ["O", 0.9355, 0.5887, 0.9063], ["O", 0.5671, 0.1447, 0.6438], ["Ga", 0.8283, 0.8743, 0.2391], ["Ga", 0.8643, 0.1398, 0.72], ["Ga", 0.1123, 0.9239, 0.6757], ["O", 0.6272, 0.1594, 0.7472], ["O", 0.7857, 0.7975, 0.3593], ["N", 0.7877, 0.5731, 0.6085], ["O", 0.4632, 0.8173, 0.2686], ["O", 0.7221, 0.9763, 0.318], ["O", 0.9701, 0.5638, 0.6876], ["Ga", 0.9785, 0.1228, 0.824], ["Ga", 0.9329, 0.5484, 0.4451], ["O", 0.2277, 0.4464, 0.9021], ["O", 0.2717, 0.5716, 0.343], ["Ga", 0.2388, 0.4055, 0.8394], ["Ga", 0.2506, 0.9013, 0.8481], ["Ga", 0.5366, 0.1903, 0.583], ["Ga", 0.0092, 0.0955, 0.6513], ["O", 0.513, 0.5313, 0.3394], ["Ga", 0.8206, 0.3191, 0.5174], ["O", 0.8679, 0.8302, 0.7942], ["O", 0.2897, 0.3733, 0.6857], ["Ga", 0.8409, 0.3859, 0.6926], ["O", 0.7169, 0.4033, 0.731], ["Ga", 0.6047, 0.4676, 0.3717], ["Ga", 0.9843, 0.6415, 0.8449], ["Ga", 0.6274, 0.8868, 0.2608], ["O", 0.8431, 0.4187, 0.3958], ["Ga", 0.6428, 0.4229, 0.511], ["O", 0.8242, 0.3227, 0.8259], ["Ga", 0.2764, 0.9108, 0.5971], ["Ga", 0.1454, 0.3842, 0.6985], ["O", 0.9923, 0.4359, 0.4661], ["Ga", 0.8511, 0.4663, 0.3307], ["O", 0.3239, 0.0494, 0.8079], ["Ga", 0.3025, 0.2301, 0.6782], ["O", 0.0616, 0.2969, 0.8245], ["O", 0.4609, 0.6545, 0.4699], ["O", 0.0609, 0.5603, 0.816], ["O", 0.7622, 0.5528, 0.3382], ["O", 0.6835, 0.7571, 0.6295], ["Ga", 0.0997, 0.5067, 0.3551], ["O", 0.0044, 0.5199, 0.3065], ["Ga", 0.0336, 0.9029, 0.7914], ["O", 0.1939, 0.9202, 0.4711], ["H", 0.6873, 0.0173, 0.3388], ["H", 0.7702, 0.2794, 0.2784], ["H", 0.9055, 0.7208, 0.2383], ["H", 0.4491, 0.1344, 0.2669], ["H", 0.1513, 0.3788, 0.9159], ["H", 0.939, 0.5135, 0.9135], ["H", 0.3864, 0.9962, 0.9232], ["H", 0.8797, 0.9626, 0.8817]]}, "definitions": "The barrier for holes is the channel's valence edge less the insulator's, and that for electrons is the insulator's conduction edge less the channel's. By our own rule, the glass's valence edge passes over one filled level for every 20 anions, which in oxides usually puts it 0.2 to 0.7 eV under the highest, and with nitrogen can put it further. Its conduction edge passes over up to as many empty levels that are spread over fewer than ten atoms.", "run_times": ["r²SCAN and HSE06 on the channel in our DFT code, 2 runs (3 to 12 atoms): 17 to 235 s each on 16 vCPUs (AMD EPYC, Intel Xeon).", "melt, quench and vibrations of the glass with PET-MAD, 6 runs (124 atoms): 2,705 to 3,780 s each on 4 vCPUs (AMD EPYC).", "r²SCAN relaxation of the glass in our DFT code, 6 runs (124 atoms): 162 to 2,187 s each on 16 vCPUs (AMD EPYC, Intel Xeon).", "levels of the glass in our DFT code, once with HSE06 and twice with dielectric-dependent PBE0, 6 runs (124 atoms): 413 to 1,172 s each on 16 vCPUs (AMD EPYC, Intel Xeon).", "melt and quench of the film with PET-MAD, 16 runs (182 atoms): 3,112 to 6,368 s each on 4 vCPUs (AMD EPYC).", "relaxation of the sheet on the film with PET-MAD and D3, 16 runs (218 atoms): 325 to 1,156 s each on 4 vCPUs (AMD EPYC, Intel Xeon).", "r²SCAN+rVV10 relaxation of the stack in our DFT code, 16 runs (218 atoms): 138 to 274 s each on 16 vCPUs (AMD EPYC, Intel Xeon)."]}